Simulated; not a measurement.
{"title": "The resistivity that dilute W adds to Al3Sc", "method": "Plane-wave PAW DFT in our DFT code, at 570 eV with a Fermi–Dirac smearing of 0.1 eV. In a small cell of 64 sites, r²SCAN relaxed each defect from one or more shaken starts with no symmetry, and the lowest end was searched for lower electronic and magnetic states in each functional but LAK, which is run without spin, and only where r²SCAN finds no moment. A moment that gains under 0.01 eV is dropped. That form, and up to two within 0.2 eV of it, were then relaxed with their symmetry held in a large cell of 216 sites at the crystal's own lattice, which chose between them. The resistivity is that of a lone defect in the infinite metal, to all orders in the large cell's self-consistent potential (on 4×4×4 k-points), and is averaged over its equivalent sites and orientations. One at.% is one defect for each 100 of the crystal's atoms. PBEsol, RPBE and LAK take the same structure, scaled to their own volume of the crystal. It's the cold, dilute limit, with no phonons, clusters or Kondo effect, and with no spin–orbit coupling unless that is named.", "our tests": "In our r²SCAN tests on about ten symmetric defects in six good metals, a denser mesh or a smearing of 0.04 eV changed the resistivity by at most 2%, and a cell of half the size by at most 4% (or 5% for one very weak scatterer). On 28 impurities' places, about twice as many fresh starts of the same kinds found nothing lower by more than about 0.01 eV, but other kinds of start often did. The functionals' spread is no bound on the error. Where H, B, C, N, O, F, P, S, Cl or Ar stands for a host atom, it was also searched from farther off that site. That found a lower form or pair at about one site in five, as their records say. Other guests had that search only in a few roomy hosts. About 600 of the searched sites also had a wider search in VASP, which led to a still lower form or pair at about 4% of them, so some of the rest probably have one too.", "lab check": "This method passed its lab check on elemental metals. The main method differed from the measured residual resistivities of 67 solutes and vacancies, in 12 elemental metals, by 30% on average, where our limit for passing is 35%. The 6 vacancies were off by a factor of 1.6 on average (5 too high), and the 12 solutes in cobalt by a factor of 1.6 on average (11 too low). The worst was a magnetic solute, too low by a factor of 4.9 in r²SCAN, but within a quarter in three other functionals. The main method differed from 6 less certain values, among them Ru's only two, by a factor of 2.3 on average. We found no measurement for Rh, Ir or a compound.", "host": {"formula": "Al3Sc", "structure": "L12", "space group": "Pm-3m (221)", "a, b and c in r²SCAN, Å": [4.087, 4.087, 4.087]}, "defects": [{"defect": "W on the Sc site", "the added resistivity in the dilute limit, in µΩ·cm per at.%, as a mean over directions": {"r²SCAN": 12.9, "PBEsol": 12.6, "RPBE": 13.2, "LAK": 12.9}, "the methods' range, as % of their mean": 5, "that resistivity from the small cell, in r²SCAN": {"relaxed": 13.0, "with the host's atoms left on their sites": 11.0, "relaxed, with spin–orbit coupling": 13.2}, "the relaxed defect, in r²SCAN": {"nearest atoms' distances from it, Å (and those of their sites in the perfect crystal)": ["12 Al at 2.84 (2.89)"], "largest move of a host atom, Å": 0.05, "swelling of the crystal at a fixed number of sites, Å³, from the stress": -11.3, "Bader charge, e": -2.51, "host atoms' median Bader charges, e": {"Sc": 1.26, "Al": -0.42}}, "search": {"starts": 1}}, {"defect": "W on the Al site", "the added resistivity in the dilute limit, in µΩ·cm per at.%, as a mean over directions": {"r²SCAN": 26.3, "PBEsol": 27.2, "RPBE": 27.1, "LAK": 25.1}, "the methods' range, as % of their mean": 8, "that resistivity from the small cell, in r²SCAN": {"relaxed": 26.3, "with the host's atoms left on their sites": 27.2, "relaxed, with spin–orbit coupling": 26.0}, "the relaxed defect, in r²SCAN": {"nearest atoms' distances from it, Å (and those of their sites in the perfect crystal)": ["8 Al at 2.79 (2.89)", "4 Sc at 2.92 (2.89)"], "largest move of a host atom, Å": 0.1, "swelling of the crystal at a fixed number of sites, Å³, from the stress": 2.2, "Bader charge, e": -2.04, "host atoms' median Bader charges, e": {"Sc": 1.26, "Al": -0.42}}, "search": {"starts": 1}}], "where it sits": {"about": "Each place's energy over the lowest one's, in eV, with any host atom that it replaces returned to the crystal. Vibrations are left out, and this doesn't say how much dissolves. The energies depend on the host's chemical potentials, and are given at the two outer bounds, where one of its own point defects costs nothing. A compound that forms a second phase first can stop an eV or more short of either. A functional is left out if those defects lack it, or if in it they would form by themselves. A place that is lowest at both bounds is lowest at any composition, and otherwise these don't settle it.", "at the bound that is rich in Al": {"on the Sc site": {"r²SCAN": 0.0, "PBEsol": 0.0, "RPBE": 0.0}, "on the Al site": {"r²SCAN": 1.56, "PBEsol": 1.57, "RPBE": 1.22}}, "at the bound that is rich in Sc": {"on the Sc site": {"r²SCAN": 1.9, "PBEsol": 1.8, "RPBE": 1.75}, "on the Al site": {"r²SCAN": 0.0, "PBEsol": 0.0, "RPBE": 0.0}}, "halfway between those": {"on the Sc site": {"r²SCAN": 0.17, "PBEsol": 0.12, "RPBE": 0.26}, "on the Al site": {"r²SCAN": 0.0, "PBEsol": 0.0, "RPBE": 0.0}}}, "series": ["The resistivity of W in place of an atom in conductors for wiring", "The resistivity of foreign atoms on the Sc site of Al3Sc", "The resistivity of foreign atoms on the Al site of Al3Sc"], "structures, in r²SCAN": {"crystal": {"primitive vectors, Å": [[4.0871, 0.0, 0.0], [0.0, 4.0871, 0.0], [0.0, 0.0, 4.0871]], "atoms, Å": ["Sc 0 0 0", "Al 0 2.0435 2.0435", "Al 2.0435 0 2.0435", "Al 2.0435 2.0435 0"], "supercell, in primitive vectors": [[3, 0, 3], [0, 3, 3], [-3, 0, 3]]}, "W on the Sc site": {"place in the crystal, Å": [0.0, 0.0, 0.0], "nearest atoms, from there": ["W 0 0 0", "Al -2.006 -2.006 0", "Al 0 2.006 2.006", "Al 2.006 0 2.006", "Al 2.006 2.006 0", "Al 0 2.006 -2.006", "Al 2.006 0 -2.006", "Al 0 -2.006 -2.006", "Al 0 -2.006 2.006", "Al 2.006 -2.006 0", "Al -2.006 0 -2.006", "Al -2.006 0 2.006", "Al -2.006 2.006 0", "Sc 4.09 0 0", "Sc 0 0 4.09", "Sc 0 0 -4.09", "Sc 0 4.09 0", "Sc 0 -4.09 0", "Sc -4.09 0 0"]}, "W on the Al site": {"place in the crystal, Å": [0.0, 2.044, 2.044], "nearest atoms, from there": ["W 0 0 0", "Al -1.997 0 1.954", "Al 1.997 -1.954 0", "Al 1.997 0 -1.954", "Al 1.997 0 1.954", "Al 1.997 1.954 0", "Al -1.997 -1.954 0", "Al -1.997 0 -1.954", "Al -1.997 1.954 0", "Sc 0 -2.062 -2.062", "Sc 0 -2.062 2.062", "Sc 0 2.062 2.062", "Sc 0 2.062 -2.062", "Al 0 0 4.093", "Al 0 0 -4.093", "Al 0 4.093 0", "Al 0 -4.093 0", "Al 4.103 0 0", "Al -4.103 0 0"]}}, "run_times": ["r²SCAN relaxation of the perfect crystal in our DFT code (4 atoms): 6 s on 8 vCPUs (AMD EPYC).", "r²SCAN relaxations from several starts, without symmetry, in our DFT code, 2 runs (64 atoms): 217 to 224 s each on 16 vCPUs (AMD EPYC).", "r²SCAN search for lower electronic states in our DFT code, 2 runs (64 atoms): 150 to 162 s each on 16 vCPUs (AMD EPYC).", "PBEsol stresses of the perfect crystal, for its volume, in our DFT code (4 atoms): 9 s on 8 vCPUs (AMD EPYC).", "PBEsol search for lower electronic states in our DFT code, 2 runs (64 atoms): 63 to 70 s each on 16 vCPUs (AMD EPYC).", "RPBE stresses of the perfect crystal, for its volume, in our DFT code (4 atoms): 8 s on 8 vCPUs (AMD EPYC).", "RPBE search for lower electronic states in our DFT code, 2 runs (64 atoms): 54 to 75 s each on 16 vCPUs (AMD EPYC).", "r²SCAN relaxation in our DFT code, 2 runs (216 atoms): 45 to 79 s each on 16 vCPUs (AMD EPYC).", "r²SCAN residual resistivity in our DFT code, 6 runs (64 to 216 atoms): 23 to 435 s each on 16 vCPUs (AMD EPYC).", "PBEsol residual resistivity in our DFT code, 2 runs (216 atoms): 137 to 197 s each on 16 vCPUs (AMD EPYC).", "RPBE residual resistivity in our DFT code, 2 runs (216 atoms): 141 to 191 s each on 16 vCPUs (AMD EPYC).", "LAK stresses of the perfect crystal, for its volume, in our DFT code (4 atoms): 9 s on 8 vCPUs (AMD EPYC).", "LAK residual resistivity in our DFT code, 2 runs (216 atoms): 192 to 215 s each on 16 vCPUs (AMD EPYC).", "r²SCAN+SOC residual resistivity in our DFT code, 2 runs (64 atoms): 116 to 254 s each on 16 vCPUs (AMD EPYC).", "r²SCAN single point on the perfect supercell in our DFT code, 2 runs (64 to 216 atoms): 6 to 18 s each on 16 vCPUs (AMD EPYC).", "PBEsol single point on the perfect supercell in our DFT code (216 atoms): 18 s on 16 vCPUs (AMD EPYC).", "RPBE single point on the perfect supercell in our DFT code (216 atoms): 18 s on 16 vCPUs (AMD EPYC).", "r²SCAN stresses of the perfect crystal, for its volume, in our DFT code (4 atoms): 10 s on 8 vCPUs (AMD EPYC)."]}